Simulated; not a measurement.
{"formula": "Na2NpPuN4", "space_group": "P2/m", "property": "effective masses", "method": {"name": "r²SCAN without spin–orbit coupling or phonons, as the bare bands' conductivity masses, averaged over each edge's carriers at 300 K", "program": "The DFT code and BoltzTraP2 26.3.1"}, "notes": ["A carrier's mass is the harmonic mean over directions.", "The distance to the next band is the least at one k-point, among the states within 0.1 eV of the edge.", "A density-of-states mass is that of one band with both spins which would hold as many carriers.", "The moments are held in their order, which a real crystal may have lost at 300 K. Another order, even of nearly the same energy, can halve or double a heavy mass.", "In reality an actinide's 5f bands are much changed by spin–orbit coupling and by correlation, which are left out, so the figures for any edge that is made of them are only a rough guide.", "Coordinates of k are in the reciprocal axes of the conventional cell.", "The remaining notes are on the crystal's structure and ground state.", "A partly filled 5f shell has several states in r²SCAN, and a calculation can end in one that is up to 0.1 eV per atom above the lowest, with another gap and another ranking of the magnetic orders.", "The ground state's moments on neptunium and plutonium are the spins alone, without the orbital moments that spin–orbit coupling brings. The real moments on neptunium and plutonium, and their order, may be quite different, or they may vanish.", "r²SCAN puts the filled 5f levels of neptunium and plutonium too high and the empty ones too low, so the real gap may be much wider than r²SCAN's.", "The ground state's two gaps alone don't show whether spin–orbit coupling has inverted the bands.", "With spin–orbit coupling a gap in r²SCAN is usually too narrow, unless the bands are inverted, so it needn't be nearer the real one than the gap without.", "r²SCAN can choose the wrong magnetic order, or give one to a crystal that really has none."], "caution": "Some of these results are doubtful; see the notes after them.", "structure": {"cell": {"a": 5.941, "b": 3.504, "c": 6.008, "beta": 109.49}, "sites": [["Na", "1a", 0, 0, 0], ["Na", "1f", 0, 0.5, 0.5], ["Np", "1e", 0.5, 0.5, 0], ["Pu", "1g", 0.5, 0, 0.5], ["N", "2m", 0.3131, 0, 0.7834], ["N", "2n", 0.3184, 0.5, 0.251]], "relaxed_in": "r²SCAN", "starting_structure": "a calculated one from the Alexandria database"}, "values": {"electron_mass_mₑ": 0.83, "electron_masses_by_direction_mₑ": {"at 2° from c": 0.42, "along b": 0.87, "at 2° from the normal to the bc plane": 12}, "electron_density_of_states_mass_mₑ": 0.87, "effective_density_of_conduction_states_at_300_K_per_cm3": 2e+19, "conduction_bottom_at": "zone-boundary point k = (0.5, 0.5, 0)", "distance_to_the_next_conduction_band_of_its_spin_eV": 0.08, "distance_to_the_conduction_bottom_of_the_other_spin_eV": 0.91, "hole_mass_mₑ": 3.2, "hole_masses_by_direction_mₑ": {"along b": 2.3, "at 4° from c": 2.5, "at 4° from the normal to the bc plane": 10}, "hole_density_of_states_mass_mₑ": 2.6, "effective_density_of_valence_states_at_300_K_per_cm3": 1e+20, "valence_top_at": "zone-boundary point k = (0, 0.5, 0)", "distance_to_the_next_valence_band_of_its_spin_eV": 0.05, "distance_to_the_valence_top_of_the_other_spin_eV": 0.62}, "ground_state": {"method": "r²SCAN", "program": "dft", "energy_above_hull_meV_per_atom": 0, "magnetic_order": "ferromagnetic", "kind_of_order_is_decided_in_this_method": false}, "notes_on_the_results": {"notes": ["Spin–orbit coupling, which is left out, takes much of r²SCAN's gap, so the real masses may be far from these, and even several times lighter.", "The gap of these bands, 0.43 eV, is well under HSE06's, 1.28, so their edges may be other states than the real ones, or have other shapes.", "The remaining notes are on the crystal's structure and ground state.", "The magnetic order is undecided, since the lowest states are too close to rank with confidence."], "on_the_method": {"known_error": "We have no test on magnets or on bands as narrow as its holes', whose masses depend strongly on the functional, and whose real carriers often hop as small polarons."}}, "run_times": {"this_property": ["r²SCAN single point with band energies, 5 runs (8 atoms, 336 k-points, spin-polarised): from 38 s (bands at 320 k-points) to 54 s (bands at 259 k-points) on 16 vCPUs (AMD EPYC), summing to 3.8 min.", "BoltzTraP2, band interpolation and Boltzmann transport (8 atoms, 6 bands, 637 irreducible k-points): 11 s on 4 vCPUs (Intel Xeon).", "Together these used 62 vCPU-minutes."]}}